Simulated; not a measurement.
{"formula": "Ca3Ga2P4", "space_group": "Pnnm", "property": "refractive index and optical absorption", "method": {"name": "r²SCAN by independent particles, moved to HSE06's gap, without excitons, local fields, phonons or spin–orbit coupling", "program": "dft", "known_error": "In our tests on 54 crystals with direct gaps over 1.2 eV, it missed the refractive index measured below the gap by 3% on average, while Abbe numbers were about a quarter too high, and absorption near the edge was often only half the measured."}, "notes": ["The onsets share the error of HSE06's gap. In our tests on 150 semiconductors to which it gave 1 to 4 eV, HSE06 missed the measured gap by 0.3 eV on average, and was up to about 1 eV too narrow in ionic ones."], "caution": "Some of these results are doubtful; see the notes after them.", "values": {"refractive_index_at_long_wavelengths": 2.94, "electronic_permittivity": 8.64, "refractive_index_at_589_nm": 3.29, "refractive_index_at_589_nm_by_polarisation": {"along a": 3.12, "along b": 3.39, "along c": 3.35}, "birefringence_at_long_wavelengths": 0.131, "birefringence_at_589_nm": 0.278, "abbe_number": null, "onset_of_direct_absorption_at_1_per_μm_eV": 1.57, "onset_above_band_gap_eV": 0.23, "onset_of_direct_absorption_at_10_per_μm_eV": 2.87, "direct_absorption_at_589_nm_per_μm": 2.3, "efficiency_of_an_ideal_solar_cell_0.5_μm_thick_by_direct_absorption_percent": 23.6}, "structure": {"cell": {"a": 6.474, "b": 15.304, "c": 4.01}, "sites": [["Ca", "2a", 0, 0, 0], ["Ca", "4g", 0.2856, 0.1974, 0], ["Ga", "4g", 0.1304, 0.4148, 0], ["P", "4g", 0.2333, 0.5654, 0], ["P", "4g", 0.2507, 0.836, 0]], "relaxed_in": "r²SCAN", "starting_structure": "a calculated one from the Alexandria database"}, "ground_state": {"method": "r²SCAN", "program": "dft", "energy_above_hull_meV_per_atom": 0, "magnetic_order": "none"}, "notes_on_the_results": {"notes": ["Every transition is moved up by 0.39 eV, which makes the least direct gap 1.34 eV, as in HSE06. That is also its band gap.", "The transition across r²SCAN's least direct gap, at Γ, is weak: its Kane energy 2|p|²/m is 0.04 eV, as a mean over polarisations (0.00 along a, 0.11 along b and 0.00 along c). That is summed over the 2 transitions within about 0.03 eV of the lowest. The first transition at that point whose mean Kane energy is 1 eV or more lies 0.18 eV higher.", "Some polarisation reaches 1 per μm at 1.55 eV, and at 1.81 eV all of them do, a spread of 0.26 eV. By axis, it is first reached at 1.55 eV along a, 1.81 eV along b and 1.55 eV along c.", "Up to 8 eV, the mean ε₂, smoothed by 0.1 eV, has a peak of 17 at 4.1 eV.", "Light of 589 nm lies above the direct gap, so the index there is the real part of a complex one, which we haven't tested and which can change fast with the wavelength. The mean index rises by 0.2871 from 656 to 486 nm, for an Abbe number of 8.0, which doesn't count, since the crystal absorbs at or near those wavelengths.", "Sunlight (AM1.5G) offers 35.0 mA/cm² above the band gap of 1.34 eV, of which a film 500 nm thick on a mirror, with no reflection at its front, absorbs 24.8. With only the radiative loss of a perfect absorber with that gap, a film's efficiency would be 23.6%.", "The remaining notes are on the crystal's structure and ground state.", "At its size, the gap in r²SCAN is typically 20 to 40% too narrow, by our tests, and can be under half the real one."]}, "run_times": {"this_property": ["HSE06 single point (18 atoms, 64 k-points): 24 s on 32 vCPUs (AMD EPYC).", "r²SCAN single point with independent-particle optics, 2 runs (18 atoms, 84 k-points): 36 s (1 k-point for the optics, 56 empty bands) and 14 min (105 empty bands, k·p interpolation between the k-points) on 4 vCPUs (AMD EPYC).", "Together these used 73 vCPU-minutes."]}}